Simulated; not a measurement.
{"formula": "C20H15FN2O2", "space_group": "P-1", "property": "Bader charges", "method": {"name": "r²SCAN+rVV10, with Bader's analysis of the density", "program": "our DFT code", "known_error": "In our tests on over 100 crystals, our DFT code's and VASP's mean charges of an element differed by 0.01 e in the median, and by about 0.3 e at most, in perchlorates, where our DFT code's match a calculation with all the electrons."}, "notes": ["Sites are numbered by element in the order of the structure's list, and are given only where an element's atoms differ by 0.05 e or more.", "A Bader charge is not an oxidation state: in a salt it's usually smaller, and in an alloy it also counts how the atoms share the space.", "Our own script averages the atoms' charges, and gives any maximum of the density on a bond between two like atoms of a non-metal or metalloid to those atoms.", "The remaining notes are on the crystal's structure and ground state.", "In a crystal of molecules, the gap in r²SCAN+rVV10 was typically 35 to 45% narrower than by G₀W₀ in our tests."], "values": {"mean_charges_e": {"C": 0.18, "H": 0.06, "O": -1.15, "N": -0.79, "F": -0.69}, "charges_of_unlike_sites_e": {"C1": 1.21, "C2": -0.05, "C3": -0.03, "C4": -0.01, "C5": 0.0, "C6": 0.53, "C7": 1.14, "C8": -0.04, "C9": 0.06, "C10": 0.04, "C11": 0.0, "C12": 0.47, "C13": -0.03, "C14": -0.05, "C15": -0.03, "C16": 0.47, "C17": -0.01, "C18": 0.02, "C19": 0.01, "C20": -0.01, "H1": 0.07, "H2": 0.02, "H3": 0.07, "H4": 0.03, "H5": 0.03, "H6": 0.04, "H7": 0.1, "H8": 0.04, "H9": 0.08, "H10": 0.03, "H11": 0.09, "H12": 0.06, "H13": 0.08, "H14": 0.09, "H15": 0.05}, "mean_basin_volumes_Å3": {"C": 9.8, "H": 6.7, "O": 13.6, "N": 14.8, "F": 14.8}}, "structure": {"cell": {"a": 7.17, "b": 7.246, "c": 15.937, "alpha": 80.13, "beta": 78.11, "gamma": 67.36}, "sites": [["C", "2i", -0.0029, 0.2202, 0.0353], ["C", "2i", 0.0691, 0.6124, 0.6608], ["C", "2i", 0.0925, 0.5312, 0.7444], ["C", "2i", 0.0963, 0.1765, 0.5644], ["C", "2i", 0.1548, 0.0237, 0.7163], ["C", "2i", 0.1851, 0.26, 0.9946], ["C", "2i", 0.2036, 0.8751, 0.8654], ["C", "2i", 0.2377, 0.6268, 0.6005], ["C", "2i", 0.2261, 0.0953, 0.6344], ["C", "2i", 0.2795, 0.9481, 0.7804], ["C", "2i", 0.2861, 0.462, 0.7709], ["C", "2i", 0.3199, 0.3752, 0.8564], ["C", "2i", 0.3253, 0.6626, 0.1801], ["C", "2i", 0.3491, 0.5859, 0.2636], ["C", "2i", 0.4272, 0.5624, 0.625], ["C", "2i", 0.4265, 0.0875, 0.62], ["C", "2i", 0.4569, 0.4796, 0.7103], ["C", "2i", 0.4448, 0.9882, 0.3184], ["C", "2i", 0.4813, 0.9413, 0.7627], ["C", "2i", 0.509, 0.3175, 0.8808], ["H", "2i", 0.0376, 0.4795, 0.2094], ["H", "2i", 0.0557, 0.8289, 0.4123], ["H", "2i", -0.0007, 0.0271, 0.7306], ["H", "2i", 0.0807, 0.3345, 0.3587], ["H", "2i", 0.0801, 0.3327, 0.542], ["H", "2i", 0.1649, 0.0902, 0.5088], ["H", "2i", 0.2153, 0.3553, 0.0327], ["H", "2i", 0.2182, 0.6907, 0.5349], ["H", "2i", 0.1791, 0.7092, 0.1582], ["H", "2i", 0.2207, 0.5717, 0.3102], ["H", "2i", 0.3148, 0.1163, 0.9916], ["H", "2i", 0.2904, 0.9887, 0.334], ["H", "2i", 0.4219, 0.1191, 0.1877], ["H", "2i", 0.4662, 0.7391, 0.0536], ["H", "2i", 0.4429, 0.4247, 0.421], ["O", "2i", 0.0179, 0.8535, 0.8808], ["O", "2i", 0.153, 0.3553, 0.9106], ["N", "2i", 0.1595, 0.7576, -0.0012], ["N", "2i", 0.2912, 0.8205, 0.9338], ["F", "2i", 0.5001, 0.8419, 0.4586]], "relaxed_in": "r²SCAN+rVV10", "starting_structure": "a measured one from the Crystallography Open Database"}, "ground_state": {"method": "r²SCAN+rVV10", "program": "our DFT code", "energy_above_hull_meV_per_atom": 260, "magnetic_order": "none"}, "notes_on_the_results": {"notes": ["The remaining notes are on the crystal's structure and ground state.", "Its volume ends 8% smaller than in the measured structure from which it began. The calculation leaves out thermal and zero-point expansion."]}, "run_times": {"this_property": ["Our DFT code, r²SCAN+rVV10 single point with Bader charges (80 atoms, 60 k-points): 1.9 min on 16 vCPUs (Intel Xeon)."]}}